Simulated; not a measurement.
{"material": "amorphous Si₂₉Sn₂₉In₂₆Zn₁₆ oxide", "nominal_atomic_percent": {"In": 9.59, "O": 63.1, "Si": 10.7, "Sn": 10.7, "Zn": 5.9}, "how_its_cells_were_made": "The learned potential PET-MAD-S 1.6 cooled 6 melts of about 103 atoms (starting temperature 3600 to 4200 K) at 79 to 93 K/ps, with its pressure corrected to DFT's, to 45% of their starting temperature, and then to 300 K in a few ps. VASP, in r²SCAN+rVV10 without spin, then relaxed each glass's atoms and volume at 0 K. Springs kept the hot anions from pairing. So fast a quench leaves more disorder than a real glass has, and the composition may really crystallise or unmix.", "cell": "Number 3 of 6. One cell's values scatter about the glass's.", "atoms_in_the_cell": {"In": 10, "O": 65, "Si": 11, "Sn": 11, "Zn": 6}, "structure": {"method": "A learned potential's quench, last relaxed in r²SCAN+rVV10 by our DFT code.", "cubic_cell_side_angstrom": 10.934, "positions_angstrom": {"In": [[5.62, 10.23, 2.89], [7.34, 8.13, 0.79], [0.01, 0.66, 5.23], [6.26, 7.84, 8.23], [1.89, 3.82, 6.08], [10.77, 0.58, 0.45], [9.83, 3.8, 1.18], [2.03, 3.07, 9.65], [5.25, 2.42, 4.86], [6.56, 4.77, 2.53]], "O": [[0.7, 7.52, 0.04], [10.58, 4.98, 2.86], [7.96, 10.55, 7.34], [9.84, 1.18, 8.2], [8.04, 10.82, 9.8], [10.79, 9.94, 6.73], [6.05, 3.42, 6.52], [4.48, 6.66, 8.49], [3.68, 10.88, 7.23], [1.84, 9.23, 8.38], [3.84, 0.25, 10.01], [5.74, 1.77, 0.15], [2.52, 2.97, 2.93], [1.41, 1.22, 7.02], [1.12, 1.15, 9.84], [5.69, 0.4, 4.74], [0.85, 3.83, 7.99], [7.27, 9.24, 3.93], [1.93, 6.58, 7.73], [6.08, 4.43, 9.66], [10.38, 7.07, 8.02], [9.78, 7.69, 3.26], [4.36, 8.85, 4.02], [7.69, 0.57, 2.46], [6.87, 6.95, 2.38], [9.14, 1.83, 0.47], [2.18, 5.3, 4.4], [7.97, 4.71, 0.94], [10.67, 5.77, 5.4], [4.2, 0.32, 1.83], [9.05, 7.59, 10.68], [7.76, 2.35, 8.6], [7.59, 6.25, 8.05], [9.64, 4.61, 9.66], [3.8, 2.88, 8.68], [10.61, 9.8, 9.92], [2.16, 10.89, 4.96], [1.16, 8.49, 2.72], [9.34, 2.69, 3.1], [5.92, 8.98, 6.36], [0.25, 2.77, 5.14], [2.0, 6.08, 1.91], [4.72, 5.01, 1.41], [4.92, 4.37, 3.99], [8.52, 7.76, 5.87], [5.82, 0.87, 8.26], [3.35, 7.27, 10.89], [0.8, 3.1, 0.77], [3.67, 4.93, 6.62], [8.46, 1.07, 4.95], [3.73, 7.6, 6.22], [1.21, 0.8, 1.96], [10.09, 9.44, 1.31], [10.29, 10.35, 3.76], [1.27, 7.95, 5.11], [6.44, 9.9, 0.94], [8.03, 5.23, 4.18], [3.35, 2.22, 5.7], [5.92, 6.81, 5.01], [6.81, 2.75, 3.46], [6.46, 6.96, 10.29], [9.04, 4.15, 6.55], [4.99, 9.3, 8.93], [3.13, 2.25, 0.54], [1.79, 5.23, 10.3]], "Si": [[10.36, 8.5, 10.85], [1.88, 2.23, 1.67], [4.28, 1.07, 0.42], [10.57, 9.09, 2.87], [8.08, 1.74, 3.5], [2.76, 0.79, 6.21], [4.98, 8.1, 5.33], [8.24, 0.77, 8.45], [3.45, 6.37, 7.27], [1.97, 6.52, 0.33], [4.59, 10.84, 8.59]], "Sn": [[7.41, 0.76, 0.49], [3.32, 4.77, 2.83], [7.81, 5.39, 9.95], [0.56, 10.89, 8.38], [0.7, 6.53, 3.71], [9.13, 6.14, 6.77], [9.76, 4.11, 4.55], [0.82, 8.16, 7.0], [7.27, 10.39, 5.56], [7.87, 7.28, 4.07], [5.74, 2.89, 8.44]], "Zn": [[9.78, 3.18, 8.12], [0.44, 5.56, 8.89], [2.41, 9.23, 4.07], [4.78, 5.8, 10.5], [5.51, 5.09, 5.77], [3.27, 8.42, 9.38]]}}, "density": {"method": "The volume that VASP's r²SCAN+rVV10 gave after the learned potential's quench.", "known_error": "It was 4% from the measured density (root mean square) in 45 oxide glasses and dense films.", "g_per_cm3": 5.33}, "thermal_conductivity": {"method": "Calculated by the harmonic theory of Allen and Feldman, in r²SCAN+rVV10 without spin, by our plane-wave PAW DFT code. That relaxed the cell's atoms again at its volume, to 0.003 eV/Å, and found its force constants by perturbation theory, at 500 eV and Γ. They were interpolated to 4×4×4 wavevectors, with the long-ranged forces of the Born charges. A mode's diffusivity sums its couplings to the others by the heat flux, and we gave that sum's delta function a Gaussian's standard deviation of 1.2 meV, which is four spacings of the lower half of the modes. The modes have Bose–Einstein statistics, and the structure is frozen at every temperature. Anharmonicity, the long free paths of sound waves, any electrons' heat and a film's interfaces are left out.", "known_error": "It usually reads low, and it failed its check on films. For about 55 bulk oxide glasses at room temperature, it gave a median 0.8 of the measured value, and 0.65 to 1.1 for eight in ten. About a quarter of those were measured as diffusivities, which we multiplied by our own heat capacities. For 19 oxide and nitride films the median was 0.8 too, but that range was 0.5 to 1.6, and it predicted the changes between one laboratory's films no better than assuming none. In–Zn and In–Ga–Zn oxides read 0.45 to 0.75, and no oxide of Hf or Zr could be checked. Other temperatures are nearly unchecked, and the cold values can be much lower still, as Si₃N₄'s was at 100 K.", "at_300_k_w_per_m_k": 0.662, "along_x_y_and_z_at_300_k_w_per_m_k": [0.674, 0.697, 0.616], "by_temperature_w_per_m_k": {"100 K": 0.387, "150 K": 0.499, "200 K": 0.574, "250 K": 0.625, "300 K": 0.662, "400 K": 0.709, "500 K": 0.736, "600 K": 0.752}}, "dielectric_response": {"method": "Perturbation theory in r²SCAN+rVV10 by our DFT code, on a shifted 2×2×2 mesh, with the ions' part from the harmonic modes at Γ. One soft mode can dominate that part in a cell.", "known_error": "These weren't themselves checked against measurements. In 356 oxide cells both constants were a median 2% above those of a method in VASP, whose static constant erred by about 25% against measured oxides. That one was 1.6 to 1.8 times too high for five of nine films with much La or Zr, and only 0.4 to 0.6 of the four highest measured constants, those of Nb₂O₅, SrTa₂O₆, LaLuO₃ and a bismuth borate.", "electronic_dielectric_constant": 3.58, "static_dielectric_constant": 10.7, "mean_born_charges_e": {"In": 3.31, "O": -1.93, "Si": 3.31, "Sn": 3.87, "Zn": 2.2}}, "run_times": ["r²SCAN+rVV10 relaxation, perturbation theory with a field and Allen–Feldman sums in our DFT code (103 atoms): 556 s on 16 vCPUs (AMD EPYC)."]}